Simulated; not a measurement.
{"formula": "Mg2Pt4In3", "space_group": "Cmce", "property": "relaxed structure and formation energy", "method": {"name": "r²SCAN", "program": "our DFT code", "known_error": "On alloys and other crystals with few anions or none in our tests, it missed measured formation enthalpies by 0.05 eV per atom and volumes by 1.5% on average. Its competing phases and elements may have used any of our builds. Put on one zero, their energies agreed within 0.13 meV per atom in nine of ten, but about one magnetic run in fifty ended in another state."}, "notes": ["The values with spin–orbit coupling rest on a further run, with no atom moved. All the others leave it out. In our tests on six compounds, our DFT code and VASP differed by 0.01 eV per atom on average in the coupling's effect on the formation energy.", "The hull is built from a list of measured and predicted phases of these elements, in the same method. Most of those were relaxed by a learned potential and then loosely by DFT, which in a few left the potential's cell as it was.", "In our tests the cohesive energies of 22 transition metals missed by 0.4 eV per atom on average, and a compound carries its elements' errors in proportion.", "The states at the Fermi level are averaged over about 0.1 eV.", "A label such as Pt1 counts that element's sites, in the structure's order.", "The formation energy is relative to hcp Mg, fcc Pt and tetragonal In.", "Our list of phases has no other structure of this formula, so none was compared."], "structure": {"cell": {"a": 5.771, "b": 17.383, "c": 6.889}, "sites": [["Mg", "8f", 0, 0.0924, 0.4087], ["Pt", "8e", 0.25, 0.4196, 0.25], ["Pt", "8f", 0, 0.1581, 0.0475], ["In", "4a", 0, 0, 0], ["In", "8e", 0.25, 0.261, 0.25]], "relaxed_in": "r²SCAN", "before_relaxation": {"source": "a guess, made by putting other elements into a known structure and scaling its cell", "space_group": "Cmce", "cell": {"a": 5.864, "b": 15.693, "c": 7.516}, "sites": [["Mg", "8f", 0, 0.0955, 0.4072], ["Pt", "8e", 0.25, 0.4358, 0.25], ["Pt", "8f", 0, 0.1727, 0.0363], ["In", "4a", 0, 0, 0], ["In", "8e", 0.25, 0.2654, 0.25]]}}, "values": {"formation_energy_eV_per_atom": -0.594, "energy_above_hull_meV_per_atom": 153, "cohesive_energy_eV_per_atom": 4.3, "band_gap_eV": 0.0, "states_at_fermi_level_per_eV_per_atom": 0.31, "unenhanced_sommerfeld_coefficient_mJ_per_K2_per_mol_of_atoms": 0.73, "density_g_per_cm3": 11.28, "volume_Å3_per_atom": 19.2, "magnetic_order": "none", "formation_energy_with_spin_orbit_eV_per_atom": -0.564, "band_gap_with_spin_orbit_eV": 0.0, "states_at_fermi_level_with_spin_orbit_per_eV_per_atom": 0.32, "dimensions_of_bonding": 3, "is_polar": false, "nearest_neighbours_Å": {"Pt–In": 2.65, "Mg–Pt": 2.74}, "neighbours": {"Mg": "7 Pt (3 at 2.74 to 2.77, 2 at 3.12 and 2 at 3.51 Å), 5 In (1 at 3.24, 2 at 3.36 and 2 at 3.44 Å) and 1 Mg at 3.45 Å", "Pt1": "3 In (2 at 2.65 and 1 at 2.76 Å), 4 Mg (2 at 2.77 and 2 at 3.51 Å) and 4 Pt (2 at 2.85 and 2 at 2.89 Å)", "Pt2": "5 In (2 at 2.69, 1 at 2.77 and 2 at 2.87 Å), 3 Mg (1 at 2.74 and 2 at 3.12 Å) and 2 Pt at 2.85 Å", "In1": "6 Pt (4 at 2.65 and 2 at 2.77 Å) and 6 Mg (2 at 3.24 and 4 at 3.36 Å) [distorted icosahedron]", "In2": "5 Pt (2 at 2.69, 1 at 2.76 and 2 at 2.87 Å), 4 In (2 at 2.89 and 2 at 3.47 Å) and 2 Mg at 3.44 Å"}, "lowest_mixture_of_other_formulas": [{"formula": "MgPt", "space_group": "P4/mmm", "share_of_atoms": 0.444, "formation_energy_eV_per_atom": -0.912, "structure_is_by_analogy": true}, {"formula": "PtIn2", "space_group": "Fm-3m", "share_of_atoms": 0.333, "formation_energy_eV_per_atom": -0.608, "structure_is_from": "the Materials Project"}, {"formula": "PtIn", "space_group": "P6_3/mmc", "share_of_atoms": 0.222, "formation_energy_eV_per_atom": -0.626, "structure_is_from": "OQMD"}], "energy_above_that_mixture_meV_per_atom": 153}, "notes_on_the_results": {"notes": ["DFT reaches this structure both by itself and after a learned potential has taken the relaxation's first steps. No distortion of lower symmetry was looked for, except any that an order of spins or orbitals brings, so the crystal may be unstable against one.", "No lower state came from starting with parallel spins."]}, "run_times": {"relaxation_and_ground_state": ["The learned potential PET-MAD, first guess at the structure, which DFT may not use (18 atoms): 12 s on 4 vCPUs (AMD EPYC).", "Our DFT code, r²SCAN single point, 3 runs (18 atoms): from 32 s (120 k-points, light settings) to 38 s (36 k-points, spin-polarised) on 4 vCPUs (Intel Xeon), summing to 1.7 min.", "Our DFT code, r²SCAN single point, 3 runs (18 atoms): from 12 s to 20 s (both of those: 120 k-points, spin-polarised, light settings) on 16 vCPUs (Intel Xeon), summing to 46 s.", "Our DFT code, r²SCAN relaxation, 3 runs (18 atoms): from 8 s (48 k-points, 2 steps) to 32 s (48 k-points, 6 steps) on 16 vCPUs (Intel Xeon), summing to 72 s.", "Our DFT code, r²SCAN single point with band energies (18 atoms, 144 k-points, bands at 116 k-points): 12 s on 16 vCPUs (AMD EPYC).", "Our DFT code, r²SCAN single point with density of states (18 atoms, 75 k-points, 600-point k-mesh for the density of states): 23 s on 16 vCPUs (Intel Xeon).", "Our DFT code, r²SCAN+SOC single point with density of states (18 atoms, 75 k-points, 600-point k-mesh for the density of states): 78 s on 16 vCPUs (Intel Xeon).", "Together these used 69 vCPU-minutes."]}}